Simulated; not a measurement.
{"formula": "SiOCl2", "space_group": "P-1", "property": "orbital make-up of the electronic states", "method": {"name": "r²SCAN+rVV10, with Löwdin's projections of the states", "program": "our DFT code", "known_error": "In our tests on 61 crystals, our DFT code and VASP agreed within 0.05 eV on a centre and 1 point on a share nine times in ten, but another choice of orbitals often changes a share by 10 to 60% of itself, and typically moves a centre by 0.1 eV, or by 0.3 for an early metal's d and 0.7 for a metal's p."}, "notes": ["Our DFT code projects the states on free atoms' orbitals, made orthogonal by Löwdin's method, and our own script averages over energy, so counts and shares are approximate.", "A shell's centre is the mean energy of the middle 80% of its filled states, over all its element's atoms, and its marks are the means around their 10% and 90% points. Its count includes its share of the bonds, so a formally empty shell has one too.", "What a shell has below the lowest energy that is counted, as in the 2s bands of N, O and F, is left out, so its count can be short.", "Energies are from the valence-band top, and states are counted down to −12 eV. A shell may have gaps between its marks, so its centre is a mean and needn't be a level. Weight in a distant band can pull a mark far out, and the centre too.", "The shares of the highest filled and the lowest empty state are means over any states that are degenerate with them. Those within 0.3 eV can differ, since a flatter band nearby can outweigh that state.", "The remaining notes are on the crystal's structure and ground state.", "In a crystal of molecules, the gap in r²SCAN+rVV10 was typically 35 to 45% narrower than by G₀W₀ in our tests."], "caution": "Some of these results are doubtful; see the notes after them.", "structure": {"cell": {"a": 5.906, "b": 8.032, "c": 8.078, "alpha": 77.87, "beta": 81.7, "gamma": 72.67}, "sites": [["Si", "2i", 0.0241, 0.3234, 0.2529], ["Si", "2i", 0.1152, 0.6859, 0.1135], ["O", "2i", 0.043, 0.6891, 0.9289], ["O", "2i", 0.1078, 0.5007, 0.2354], ["Cl", "2i", 0.1185, 0.1132, 0.7852], ["Cl", "2i", 0.265, 0.6663, 0.578], ["Cl", "2i", 0.2921, 0.111, 0.3325], ["Cl", "2i", 0.4471, 0.7149, 0.0945]], "relaxed_in": "r²SCAN+rVV10", "starting_structure": "a measured one from the Crystallography Open Database"}, "values": {"filled_shells": {"Si 3p": {"electrons_per_atom": 1.0, "centre_eV": -4.13, "lower_mark_eV": -7.1, "upper_mark_eV": -1.7}, "O 2p": {"electrons_per_atom": 5.2, "centre_eV": -3.54, "lower_mark_eV": -8.0, "upper_mark_eV": -1.0}, "Cl 3p": {"electrons_per_atom": 5.3, "centre_eV": -1.5, "lower_mark_eV": -4.1, "upper_mark_eV": -0.3}}, "shares_within_0.3_eV_of_the_valence_band_top_percent": {"Cl 3p": 92, "O 2p": 8, "the rest": 1}, "shares_within_0.3_eV_of_the_conduction_band_bottom_percent": {"Cl 3p": 19, "Si 3p": 2, "O 2p": 1, "the rest": 77}, "shares_of_the_highest_filled_state_percent": {"Cl 3p": 93, "O 2p": 6}, "shares_of_the_lowest_empty_state_percent": {"Cl 3p": 18, "O 2p": 1, "the rest": 81}}, "ground_state": {"method": "r²SCAN+rVV10", "program": "our DFT code", "energy_above_hull_meV_per_atom": 16, "magnetic_order": "none"}, "notes_on_the_results": {"notes": ["The rest of the states lies in shells that aren't named, such as most elements' outer s, or in no orbital, as between the atoms. At the conduction-band bottom it is so large that the named shells are a poor description.", "The remaining notes are on the crystal's structure and ground state.", "An estimate puts this formula's other structure higher. It rests on a stored DFT result in our DFT code's r²SCAN+D4, shifted by a fit to the scale of our DFT code's r²SCAN+rVV10. Only the shift depends on a structure that a learned potential relaxed."]}, "run_times": {"this_property": ["Our DFT code, r²SCAN+rVV10 single point with density of states (16 atoms, 80 k-points, 560-point k-mesh for the density of states): 88 s on 16 vCPUs (Intel Xeon)."]}}